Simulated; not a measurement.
{"formula": "Au2SbS2", "space_group": "C2/m", "property": "phonon spectrum", "method": {"name": "harmonic phonons by finite displacements in r²SCAN+rVV10", "program": "The DFT code for the forces and phonopy 4.13 for the interpolation, with our own scripts for the force constants and sums", "known_error": "In our tests of r²SCAN on insulators without moments, the highest optical frequency at Γ, without any longitudinal shift, was typically 1.3% from the measured one (91 crystals) and the entropy at 298 K 1.2% (62), with nine in ten within about 6 and 4%, but one soft polar mode was 30% too low."}, "notes": ["The force constants are from frozen waves at 6 distinct wavevectors, on a superlattice that is at least 10 Å across.", "The LO–TO splitting is from Born charges and ε∞ found by perturbation theory with r²SCAN.", "The sums over the modes are given whether or not the crystal survives to each temperature, and leave out anharmonicity and thermal expansion.", "An instability between the calculated wavevectors could be missed, as could a weak one to a uniform strain.", "The Debye temperature is that of a Debye spectrum with the same mean frequency, and can lie far from the usual one, which rests on the sound waves.", "Wavevectors q are in the reciprocal axes of the conventional cell. After ≡ comes the shortest equivalent one.", "The values leave out spin–orbit coupling.", "The remaining notes are on the crystal's structure and ground state.", "Without spin–orbit coupling, a narrow gap in r²SCAN+rVV10 of a compound of Sb, Te, Hg or Tl can be too wide as well as too narrow."], "caution": "Some of these results are doubtful; see the notes after them.", "structure": {"cell": {"a": 6.506, "b": 14.528, "c": 5.139, "beta": 94.18}, "sites": [["Au", "4e", 0.25, 0.25, 0], ["Au", "4h", 0, 0.1323, 0.5], ["Sb", "4i", 0.2101, 0, 0.9407], ["S", "8j", 0.2046, 0.3746, 0.7256]], "relaxed_in": "r²SCAN+rVV10", "starting_structure": "a calculated one, made by putting other elements into a structure from the Materials Project or the Crystallography Open Database and relaxing it with the learned potential PET-OMat"}, "values": {"has_imaginary_modes": false, "highest_frequency_cm-1": 363, "optical_frequencies_at_gamma_cm-1": [31, 37, 40, 48, 52, 58, 63, 66, 74, 79, 80, 98, 99, 104, 187, 261, 269, 275, 277, 298, 312, 315, 317, 344, 351, 351, 360], "frequencies_at_zone_boundary_cm-1": {"q = (0, 0, 1/2)": [12, 26, 29, 35, 43, 44, 47, 50, 53, 60, 60, 77, 85, 89, 94, 96, 101, 189, 263, 269, 272, 286, 307, 307, 308, 323, 344, 348, 355, 361], "q = (1, 0, 0) ≡ (0, 1, 0)": [13, 14, 27, 29, 41, 42, 48, 49, 49, 53, 62, 74, 80, 91, 92, 93, 113, 187, 267, 270, 273, 285, 305, 307, 318, 325, 345, 349, 350, 363], "q = (1/2, 1/2, 0)": [17, 24, 31, 33, 35, 41, 48, 48, 52, 57, 64, 70, 74, 85, 87, 101, 115, 189, 253, 261, 282, 285, 307, 308, 317, 319, 347, 348, 354, 358], "q = (1/2, 1/2, 1/2)": [24, 25, 28, 32, 34, 42, 46, 51, 51, 56, 62, 71, 76, 88, 93, 103, 107, 192, 254, 262, 281, 286, 306, 308, 316, 319, 342, 350, 355, 360], "q = (1, 0, 1/2) ≡ (0, 1, 1/2)": [25, 33, 36, 37, 43, 44, 44, 47, 48, 52, 64, 73, 80, 89, 93, 97, 102, 188, 258, 271, 278, 282, 300, 311, 315, 318, 342, 348, 358, 359]}, "dispersion_cm-1": {"(ζ, 0, 0)": {"ζ = 0": [0, 0, 0, 31, 37, 40, 50, 52, 58, 63, 67, 74, 79, 80, 99, 99, 104, 187, 261, 269, 275, 280, 298, 312, 315, 317, 344, 351, 351, 360], "ζ = 1/2*": [19, 23, 24, 33, 35, 37, 48, 48, 58, 63, 63, 69, 70, 87, 87, 102, 114, 189, 253, 262, 280, 286, 306, 309, 315, 320, 347, 349, 353, 359], "ζ = 1": [13, 14, 27, 29, 41, 42, 48, 49, 49, 53, 62, 74, 80, 91, 92, 93, 113, 187, 267, 270, 273, 285, 305, 307, 318, 325, 345, 349, 350, 363]}, "(0, ζ, 0)": {"ζ = 0": [0, 0, 0, 31, 37, 40, 48, 52, 58, 63, 66, 74, 79, 80, 99, 103, 104, 187, 261, 269, 277, 281, 298, 312, 317, 325, 344, 351, 351, 360], "ζ = 1/2*": [7, 13, 26, 33, 35, 41, 48, 51, 53, 59, 62, 74, 74, 89, 96, 98, 109, 187, 265, 268, 275, 283, 301, 310, 317, 325, 344, 350, 350, 362], "ζ = 1": [13, 14, 27, 29, 41, 42, 48, 49, 49, 53, 62, 74, 80, 91, 92, 93, 113, 187, 267, 270, 273, 285, 305, 307, 318, 325, 345, 349, 350, 363]}, "(0, 0, ζ)": {"ζ = 0": [0, 0, 0, 31, 37, 40, 48, 52, 58, 63, 69, 74, 79, 80, 99, 99, 105, 187, 261, 269, 275, 283, 298, 315, 315, 317, 344, 351, 357, 360], "ζ = 1/4*": [15, 18, 30, 33, 39, 41, 48, 49, 54, 64, 65, 72, 76, 91, 91, 102, 104, 188, 263, 270, 273, 284, 302, 311, 313, 321, 344, 349, 356, 361], "ζ = 1/2": [12, 26, 29, 35, 43, 44, 47, 50, 53, 60, 60, 77, 85, 89, 94, 96, 101, 189, 263, 269, 272, 286, 307, 307, 308, 323, 344, 348, 355, 361]}}, "density_of_states": {"bin_width_cm-1": 20, "percent_of_modes": [3, 15, 15, 11, 8, 6, 0, 0, 0, 3, 0, 0, 2, 7, 4, 12, 2, 11, 2]}, "mean_frequency_cm-1": 164, "mean_frequency_by_element_cm-1": {"Au": 73, "Sb": 107, "S": 284}, "debye_temperature_of_the_mean_frequency_K": 314, "widest_gap_cm-1": 70, "branch_groups": [{"branches": 17, "range_cm-1": [0, 117], "kinetic_energy_percent": {"Au": 66, "Sb": 26}}, {"branches": 1, "range_cm-1": [187, 192], "kinetic_energy_percent": {"Sb": 98}}, {"branches": 4, "range_cm-1": [245, 292], "kinetic_energy_percent": {"S": 88, "Sb": 10}}, {"branches": 4, "range_cm-1": [298, 325], "kinetic_energy_percent": {"S": 87, "Au": 11}}, {"branches": 4, "range_cm-1": [342, 363], "kinetic_energy_percent": {"S": 91}}], "zero_point_energy_meV_per_atom": 30.5, "vibrational_free_energy_meV_per_atom": {"50 K": 28, "100 K": 20, "200 K": -8, "298 K": -46, "600 K": -205, "1000 K": -476}, "vibrational_entropy_J_per_K_mol_atoms": {"50 K": 10.5, "100 K": 19.8, "200 K": 32.9, "298 K": 41.7, "600 K": 58.5, "1000 K": 71.0}, "isochoric_heat_capacity_J_per_K_mol_atoms": {"50 K": 11.3, "100 K": 16.1, "200 K": 21.3, "298 K": 23.1, "600 K": 24.4, "1000 K": 24.8}, "isochoric_specific_heat_at_298_K_J_per_g_K": 0.199, "mean_on_site_force_constant_N_per_m": {"Au": 124, "Sb": 121, "S": 166}, "rms_displacement_along_one_axis_at_298_K_Å": null, "rms_displacement_along_one_axis_at_0_K_Å": null, "rms_displacement_by_axis_at_298_K_Å": null}, "ground_state": {"method": "r²SCAN+rVV10", "program": "dft", "energy_above_hull_meV_per_atom": 34, "magnetic_order": "none"}, "notes_on_the_results": {"notes": ["No mode is imaginary at the wavevectors that were calculated. Between them the interpolation dips to 5i cm⁻¹ in a few modes, which is probably its own error. Calculated directly at q = (1/4, 0, 1/8), where it gave 5i, the lowest mode is 9 cm⁻¹.", "The optical frequencies at Γ are without the shift of the longitudinal modes, which takes none above the highest.", "The zone's boundary is listed only where a wave doubles the cell. The softest mode there has 73% of its kinetic energy on Au and 21% on Sb. Au moves furthest.", "The displacements are unsettled and may be far off, and the sums at 50 to 200 K are less sure than the rest, since they rest on the longest waves, which the interpolation makes too soft.", "The dispersion's lines are in the reciprocal axes of the conventional cell, and run from Γ up to the wave that doubles the primitive cell. A point with * is interpolated, which is least sure for the lowest branches, and can make a real mode imaginary. At ζ = 0 the longitudinal modes have their shift for that direction. Here the interpolation may well make the lowest modes too soft."]}, "run_times": {"this_property": ["r²SCAN+rVV10 single point, 88 runs: from 10 s (10 atoms, 256 k-points) to 5.5 min (80 atoms, 30 k-points) on 16 vCPUs, summing to 76 min.", "r²SCAN DFPT permittivity and Born charges with their ground state (10 atoms, 90 k-points, 720-point k-mesh for the density and further k-points of its own for the field's response): 3.0 min on 16 vCPUs (Intel Xeon).", "phonopy, phonon spectrum and thermal properties from given force constants (10 atoms): 3 s on 4 vCPUs (Intel Xeon).", "phonopy, phonon density of states from given force constants (10 atoms): 2 s on 4 vCPUs (Intel Xeon).", "phonopy, phonon dispersion from given force constants (10 atoms): 1 s on 4 vCPUs (Intel Xeon).", "Together these used 21 vCPU-hours."]}}